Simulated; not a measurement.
{"formula": "NaCa2BiCl8", "space_group": "P2/m", "property": "relaxed structure and formation energy", "method": {"name": "r²SCAN+rVV10", "program": "dft"}, "notes": ["A learned potential took the relaxation's first steps, and DFT finished it. No distortion of lower symmetry was looked for, except any that an order of spins or orbitals brings, so the crystal may be unstable against one.", "The values with spin–orbit coupling rest on a further run, with no atom moved. All the others leave it out. In our tests on four compounds of Pb, formation energies lay 0.12 eV per atom below measured enthalpies on average without the coupling, and 0.03 below with it.", "The hull is built from a list of measured and predicted phases of these elements, in the same method. Most of those were relaxed by a learned potential and then loosely by DFT, which in a few left the potential's cell as it was.", "Without spin–orbit coupling, which lowers free atoms of Tl, Pb, Bi and Po, the cohesive energy is too high.", "A label such as Cl1 counts that element's sites, in the structure's order.", "The formation energy is relative to bcc Na, fcc Ca, rhombohedral Bi and Cl₂ molecules.", "Our list of phases has no other structure of this formula, so none was compared.", "Without spin–orbit coupling, the gap in r²SCAN+rVV10 of a compound of Pb, Bi or Po can be far wider than the real one, as it is in PbTe and Bi₂Te₃.", "With spin–orbit coupling a gap in r²SCAN+rVV10 is usually too narrow, so it needn't be nearer the real one than the gap without."], "values": {"formation_energy_eV_per_atom": -2.154, "energy_above_hull_meV_per_atom": 19, "cohesive_energy_eV_per_atom": 3.7, "band_gap_eV": 4.07, "gap_is_direct": true, "least_direct_gap_eV": 4.07, "density_g_per_cm3": 3.0, "volume_Å3_per_atom": 27.5, "magnetic_order": "none", "formation_energy_with_spin_orbit_eV_per_atom": -2.116, "band_gap_with_spin_orbit_eV": 3.09, "least_direct_gap_with_spin_orbit_eV": 3.15, "dimensions_of_bonding": 3, "is_polar": false, "nearest_neighbours_Å": {"Ca–Cl": 2.67, "Bi–Cl": 2.7, "Na–Cl": 2.72}, "neighbours": {"Na": "6 Cl (2 at 2.72 and 4 at 2.80 Å) [NaCl₆ octahedron, angles 81 to 99°]", "Ca": "6 Cl (2 at 2.67, 2 at 2.74 and 2 at 2.80 Å) [CaCl₆ octahedron, angles 79 to 98°]", "Bi": "6 Cl (4 at 2.70 and 2 at 2.75 Å) [BiCl₆ octahedron, angles 84 to 96°]", "Cl1": "2 Ca at 2.67 Å and 1 Na at 2.72 Å", "Cl2": "1 Bi at 2.75 Å and 2 Ca at 2.80 Å", "Cl3": "1 Bi at 2.70 Å, 1 Ca at 2.74 Å and 1 Na at 2.80 Å"}, "shortest_distances_of_other_pairs_Å": {"Ca–Ca": 3.96}, "lowest_mixture_of_other_formulas": [{"formula": "NaBiCl4", "space_group": "P-1", "share_of_atoms": 0.5, "formation_energy_eV_per_atom": -1.537, "structure_is_from": "our own calculations"}, {"formula": "CaCl2", "space_group": "Pbca", "share_of_atoms": 0.5, "formation_energy_eV_per_atom": -2.808, "structure_is_by_analogy": true}], "energy_above_that_mixture_meV_per_atom": 19}, "structure": {"cell": {"a": 6.156, "b": 8.268, "c": 6.482, "beta": 90.34}, "sites": [["Na", "1a", 0, 0, 0], ["Ca", "2l", 0.5, 0.2394, 0.5], ["Bi", "1b", 0, 0.5, 0], ["Cl", "2m", 0.2623, 0, 0.3394], ["Cl", "2n", 0.2581, 0.5, 0.3477], ["Cl", "4o", 0.2429, 0.2577, 0.843]], "relaxed_in": "r²SCAN+rVV10", "before_relaxation": {"source": "a calculated one from the Alexandria database", "space_group": "P2/m", "cell": {"a": 6.346, "b": 8.451, "c": 6.57, "beta": 90.38}, "sites": [["Na", "1a", 0, 0, 0], ["Ca", "2l", 0.5, 0.2391, 0.5], ["Bi", "1b", 0, 0.5, 0], ["Cl", "2m", 0.283, 0, 0.3277], ["Cl", "2n", 0.2747, 0.5, 0.3313], ["Cl", "4o", 0.226, 0.2615, 0.8286]]}}, "notes_on_the_results": {"notes": ["Through its 6 Cl, Na shares edges with 2 Bi, and corners with 8 Ca. Through its 6 Cl, Ca shares edges with 2 Ca, and corners with 4 Na and 4 Bi. Through its 6 Cl, Bi shares edges with 2 Na, and corners with 8 Ca.", "The CaCl₂ in the mixture lies 10 meV per atom below a measured form, which is in space group Pnnm (COD 1011280).", "No moments survive from a start with parallel spins.", "The band gap is direct, at the zone-boundary point k = (0.5, 0.5, 0). Here k is in the reciprocal axes of the conventional cell."], "on_the_method": {"known_error": "On compounds with a large volume per atom in our tests, it missed measured formation enthalpies by 0.06 eV per atom and volumes by 1.7% on average. Its competing phases and elements may have used any of our builds. Put on one zero, their energies agreed within 0.13 meV per atom in nine of ten, but about one magnetic run in fifty ended in another state."}}, "run_times": {"relaxation_and_ground_state": ["The learned potential PET-MAD, first guess at the structure, which DFT may not use (12 atoms): 12 s on 4 vCPUs (AMD EPYC).", "r²SCAN+rVV10 single point, 2 runs (12 atoms): 16 s (24 k-points) and 41 s (36 k-points, spin-polarised) on 4 vCPUs (Intel Xeon).", "r²SCAN+rVV10 single point (12 atoms, 108 k-points): 11 s on 16 vCPUs (Intel Xeon).", "r²SCAN+rVV10 relaxation (12 atoms, 36 k-points, 6 steps): 13 s on 16 vCPUs (Intel Xeon).", "r²SCAN+rVV10 single point with band energies (12 atoms, 36 k-points, bands at 73 k-points): 15 s on 16 vCPUs (Intel Xeon).", "r²SCAN+rVV10 single point with band energies (12 atoms, 36 k-points, bands at 20 k-points): 28 s on 4 vCPUs (Intel Xeon).", "r²SCAN+rVV10+SOC single point with band energies, 2 runs (12 atoms, 24 k-points): 13 s (bands at 9 k-points) and 16 s (with a search for the band edges over many further k-points) on 16 vCPUs (Intel Xeon).", "Together these used 25 vCPU-minutes."]}}